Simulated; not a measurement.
{"formula": "URuGa", "space_group": "P-62m", "property": "relaxed structure and formation energy", "method": {"name": "r²SCAN", "program": "dft", "known_error": "On compounds of Pa to Cm in our tests, with or without rVV10, it missed over 50 measured formation enthalpies by 0.07 to 0.08 eV per atom and 147 volumes by 2.2% on average."}, "notes": ["A learned potential took the relaxation's first steps, and DFT finished it. No distortion of lower symmetry was looked for, except any that an order of spins or orbitals brings, so the crystal may be unstable against one.", "The values with spin–orbit coupling rest on a further run, with no atom moved and the spins started along c. All the others leave it out. With Pa to Cm we haven't tested the coupling's effect on the formation energy, which can differ much between functionals.", "The hull is built from a list of measured and predicted phases of these elements, in the same method. Most of those were relaxed by a learned potential and then loosely by DFT, which in a few left the potential's cell as it was.", "In our tests the cohesive energies of 22 transition metals missed by 0.4 eV per atom on average, and a compound carries its elements' errors in proportion.", "In our tests the cohesive energies of Th to Cm missed by up to 1 eV per atom.", "The states at the Fermi level are averaged over about 0.1 eV.", "A label such as Ru1 counts that element's sites, in the structure's order.", "Our list of phases has no other structure of this formula, so none was compared.", "A partly filled 5f shell has several states in r²SCAN, and a calculation can end in one that is up to 0.1 eV per atom above the lowest, with another gap and another ranking of the magnetic orders. In our tests, r²SCAN's volumes for metals with moments on uranium ran from 4% too small to 7% too large.", "The moments on uranium are the spins alone, without the orbital moment, which opposes the spin and is usually as large or larger. The real moments on uranium, and their order, may be quite different, and in many such metals they vanish.", "Uranium has no stable isotope, so this crystal is radioactive.", "DFT can miss strong correlation in the 5f bands of uranium, so the real states at the Fermi level may be quite different.", "r²SCAN can give a metal moments that are too large, or that the real one lacks, and can choose the wrong order."], "structure": {"cell": {"a": 6.858, "c": 4.047}, "sites": [["U", "3f", 0.4249, 0, 0], ["Ru", "1a", 0, 0, 0], ["Ru", "2d", "1/3", "2/3", 0.5], ["Ga", "3g", 0.7648, 0, 0.5]], "relaxed_in": "r²SCAN", "before_relaxation": {"source": "a calculated one from the Materials Project", "space_group": "P-62m", "cell": {"a": 6.853, "c": 4.05}, "sites": [["U", "3f", 0.4246, 0, 0], ["Ru", "1a", 0, 0, 0], ["Ru", "2d", "1/3", "2/3", 0.5], ["Ga", "3g", 0.7645, 0, 0.5]]}}, "values": {"formation_energy_eV_per_atom": -0.457, "energy_above_hull_meV_per_atom": 0, "cohesive_energy_eV_per_atom": 5.32, "band_gap_eV": 0.0, "states_at_fermi_level_per_eV_per_atom": 0.94, "unenhanced_sommerfeld_coefficient_mJ_per_K2_per_mol_of_atoms": 2.23, "density_g_per_cm3": 12.36, "volume_Å3_per_atom": 18.31, "magnetic_order": "ferromagnetic", "kind_of_order_is_decided_in_this_method": true, "net_moment_μB_per_formula_unit": 2.04, "formation_energy_with_spin_orbit_eV_per_atom": -0.491, "band_gap_with_spin_orbit_eV": 0.0, "states_at_fermi_level_with_spin_orbit_per_eV_per_atom": 1.0, "dimensions_of_bonding": 3, "is_polar": false, "nearest_neighbours_Å": {"Ru–Ga": 2.59, "U–Ru": 2.88}, "neighbours": {"U": "5 Ru (4 at 2.88 and 1 at 2.91 Å), 6 Ga (2 at 3.09 and 4 at 3.24 Å) and 4 U at 3.54 Å", "Ru1": "6 Ga at 2.59 Å and 3 U at 2.91 Å", "Ru2": "3 Ga at 2.69 Å and 6 U at 2.88 Å", "Ga": "4 Ru (2 at 2.59 and 2 at 2.69 Å), 2 Ga at 2.79 Å and 6 U (2 at 3.09 and 4 at 3.24 Å)"}, "shortest_distances_of_other_pairs_Å": {"Ru–Ru": 3.96}, "lowest_mixture_of_other_formulas": [{"formula": "U2Ru2Ga", "space_group": "Immm", "share_of_atoms": 0.417, "formation_energy_eV_per_atom": -0.415, "structure_is_from": "Alexandria"}, {"formula": "U2RuGa3", "space_group": "P6_3/mmc", "share_of_atoms": 0.3, "formation_energy_eV_per_atom": -0.432, "structure_is_by_analogy": true}, {"formula": "U4Ru7Ga6", "space_group": "Im-3m", "share_of_atoms": 0.283, "formation_energy_eV_per_atom": -0.456, "structure_is_from": "Alexandria"}], "energy_above_that_mixture_meV_per_atom": -25}, "measured": ["Measured: Sommerfeld coefficient 17.3 mJ/(K²·mol of atoms) (ZrNiAl type, low-temperature C/T, lowest T or extrapolated to 0 K).", "Measured: Sommerfeld coefficient 17.3 mJ/(K²·mol of atoms) (Fe2P type).", "Measured: band gap 0 eV (ZrNiAl type, a metal, no gap)."], "notes_on_the_results": {"notes": ["The formation energy is relative to α-U, hcp Ru and α-Ga.", "The relaxed crystal is itself among the listed phases, one from the Materials Project, and the Materials Project or the COD lists a sample in its space group."]}, "run_times": {"relaxation_and_ground_state": ["r²SCAN single point, 5 runs (9 atoms): from 43 s (360 k-points, light settings) to 2.8 min (588 k-points, spin-polarised) on 4 vCPUs (AMD EPYC), summing to 8.1 min.", "r²SCAN single point, 11 runs (spin-polarised): from 36 s (18 atoms, 180 k-points, light settings) to 2.3 min (18 atoms, 288 k-points) on 16 vCPUs (AMD EPYC), summing to 17 min.", "r²SCAN relaxation, 3 runs (spin-polarised): from 2.0 min (9 atoms, 324 k-points, 7 steps) to 7.2 min (18 atoms, 128 k-points, 8 steps) on 16 vCPUs, summing to 15 min.", "r²SCAN single point with band energies (9 atoms, 588 k-points, bands at 134 k-points, spin-polarised): 70 s on 16 vCPUs (AMD EPYC).", "r²SCAN single point with density of states (9 atoms, 175 k-points, 1,400-point k-mesh for the density of states, spin-polarised): 28 s on 16 vCPUs (AMD EPYC).", "r²SCAN+SOC single point with density of states (9 atoms, 175 k-points, 1,400-point k-mesh for the density of states): 3.2 min on 16 vCPUs (AMD EPYC).", "Together these used 10 vCPU-hours."]}}